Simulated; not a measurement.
{"formula": "Ti4MnSb2", "space_group": "I4/mcm", "property": "magnetocrystalline anisotropy and orbital moments", "method": {"name": "r²SCAN with spin–orbit coupling, in the projected form, by second variation, summed by tetrahedra", "program": "dft", "known_error": "On 20 ferromagnetic metals in our tests, given their measured structures and orders, it had the measured easy direction for 16 and the anisotropy constant within a factor of two for 10, but another order can reverse its sign. r²SCAN has no unique form for spins that can tilt. On 60 random magnets with small cells, in the DFT code but with smearing, older PAW data and coarser k-meshes, the spin–orbit part in its multicollinear form, which we trust less, differed from the projected form's by a median of 21%, and had the other sign for 6. In the projected form, second variation came within 10% of self-consistent runs for 56 of the 58 of those that had both."}, "notes": ["The anisotropy is for 0 K, and includes the dipolar energy. We haven't tested the orbital moments against measurements.", "The remaining notes are on the crystal's structure and ground state.", "r²SCAN can give a metal moments that are too large, or that the real one lacks, and can choose the wrong order."], "values": {"anisotropy_constant_MJ_per_m3": -0.066, "anisotropy_energy_meV_per_magnetic_atom": -0.055, "easy_plane_at_right_angles_to": "c", "direction_is_clear_of_the_k_point_error": true, "spin_magnetisation_T": 0.08, "orbital_moments_μB": {"spins along c": {"Ti": -0.012, "Mn": 0.01, "Sb": 0.003}, "spins along a": {"Ti": -0.012, "Mn": 0.007, "Sb": 0.004}}}, "structure": {"cell": {"a": 10.359, "c": 4.985}, "sites": [["Ti", "16k", 0.0826, 0.2022, 0], ["Mn", "4a", 0, 0, 0.25], ["Sb", "8h", 0.1448, 0.6448, 0]], "relaxed_in": "r²SCAN", "starting_structure": "a calculated one, made by putting other elements into a structure from the Materials Project or the Crystallography Open Database and relaxing it with the learned potential PET-OMat"}, "ground_state": {"method": "r²SCAN", "program": "dft", "energy_above_hull_meV_per_atom": 24, "magnetic_order": "ferrimagnetic"}, "notes_on_the_results": {"notes": ["Spin–orbit coupling is added to the collinear state by second variation. In r²SCAN the spin moments within atomic spheres are Ti 0.62, Mn −2.38, Sb −0.06 μB. The magnetic atoms are taken to be those of Mn.", "The spins lie in the plane at right angles to c. Along c they cost 0.055 meV per magnetic atom more, so K = −0.066 MJ/m³, to within about 0.019 from the k-points and how they are summed.", "In meV per magnetic atom, the energy along a less that along c is made of −0.105 from spin–orbit coupling in second variation with smearing, −0.032 from removing the smearing and +0.082 from the dipolar fields between the atoms (without a sample's shape). Half the change in each element's spin–orbit energy is Ti −0.018, Mn +0.004, Sb −0.084. That splits what two elements cause together equally between them, and would add up to the first part if second order were exact.", "Orbital moments are means over a site's atoms, projected on orthogonalised (Löwdin) atomic orbitals, in second variation, and positive where parallel to the atom's spin.", "The anisotropy field 2|K|/M would be 2.03 T, but no field, magnetic hardness or energy product is given as a value where μ₀M is under 0.2 T.", "The dipolar part is summed over the spin density of the run without spin–orbit coupling. It leaves out each atom's field on itself, taking an atom to be all the points that lie nearest to it. With touching spheres as the atoms, it would be +0.081 meV per magnetic atom, in place of +0.082.", "In its projected form, r²SCAN sees the spin density only along the direction that is being tested, so a tilt of the spins away from that direction has no exchange field.", "The finest k-mesh has 1,536 points. The directions' energies are summed on it by tetrahedra, which have no smearing but converge more slowly with the k-mesh. The density, the spin and orbital moments and the elements' shares have a Gaussian smearing of 0.1 eV. The PAW data and the cutoff, of 528 eV, are the defaults of the DFT code."]}, "run_times": {"this_property": ["r²SCAN single point (14 atoms, 192 k-points, spin-polarised): 50 s on 4 vCPUs (Intel Xeon).", "NumPy and SciPy, dipolar sum over the spin density: 12 s on 4 vCPUs (Intel Xeon).", "r²SCAN single point with force-theorem magnetic anisotropy, continued from the converged state (14 atoms, 192 k-points, 1,536-point k-mesh for the non-self-consistent bands, spin-polarised): 5.2 min on 4 vCPUs (Intel Xeon).", "Together these used 25 vCPU-minutes."]}}